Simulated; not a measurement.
{"formula": "MnInIBr2", "space_group": "P2_1/m", "property": "magnetic ground state among collinear orders", "method": {"name": "r²SCAN+U+rVV10 (U = 1.7 eV on Mn)", "program": "dft", "known_error": "On oxides and halides with a U in our tests, it told rightly whether a magnet has a net moment or is an antiferromagnet in 158 of 184, missed measured ordered moments by 0.3 μB on average, and gave an order to 10 of 11 that really have none. Its competing phases and elements may have used any of our builds. Put on one zero, their energies agreed within 0.13 meV per atom in nine of ten, but about one magnetic run in fifty ended in another state."}, "notes": ["The moments are spins alone, and a site's is that within a sphere whose radius is about 0.4 of its atom's shortest bond.", "The values with spin–orbit coupling rest on a further run, with no atom moved and the spins started along c. All the others leave it out.", "In our tests on five chlorides and bromides, the gap in r²SCAN with a U was up to 1.5 eV too narrow."], "caution": "Some of these results are doubtful; see the notes after them.", "structure": {"cell": {"a": 6.67, "b": 4.101, "c": 12.93, "beta": 101.16}, "sites": [["Mn", "2e", 0.0068, 0.25, 0.1894], ["In", "2e", 0.3938, 0.25, 0.5948], ["I", "2e", 0.4186, 0.25, 0.2121], ["Br", "2e", 0.152, 0.25, 0.9076], ["Br", "2e", -0.044, 0.25, 0.3776]], "relaxed_in": "r²SCAN+U+rVV10 (U = 1.7 eV on Mn)", "starting_structure": "a calculated one from the Alexandria database"}, "values": {"magnetic_order": "antiferromagnetic", "kind_of_order_is_decided_in_this_method": true, "net_moment_μB_per_formula_unit": 0.0, "site_moments_μB": {"Mn": [4.42, -4.42]}, "with_spin_orbit": {"sizes_of_spin_moments_μB": {"Mn": 4.42}}, "without_it_on_the_same_k_points": {"sizes_of_spin_moments_μB": {"Mn": 4.42}}, "list_of_orders": [{"order": "the ground state's order (spins opposed in all of the Mn–Mn pairs at 4.12 Å, half at 5.29 Å, all at 6.67 Å and half at 8.30 Å)", "energy_meV_per_magnetic_atom": -17.6}, {"order": "spins opposed in all of the Mn–Mn pairs at 4.12 Å, half at 5.29 Å, none at 6.67 Å and half at 8.30 Å", "energy_meV_per_magnetic_atom": -17.4}, {"order": "spins opposed in none of the Mn–Mn pairs at 4.12 Å, all at 5.29 Å, all at 6.67 Å and all at 8.30 Å", "energy_meV_per_magnetic_atom": -2.7}, {"order": "spins opposed in none of the Mn–Mn pairs at 4.12 Å, all at 5.29 Å, all at 6.67 Å and none at 8.30 Å", "energy_meV_per_magnetic_atom": -2.6}, {"order": "parallel spins", "energy_meV_per_magnetic_atom": 0}]}, "ground_state": {"method": "r²SCAN+U+rVV10", "program": "dft", "energy_above_hull_meV_per_atom": 107}, "notes_on_the_results": {"notes": ["By their coarse meshes of k-points, the list's energies can be several meV off.", "The crystal's relaxation moved far from the starting structure.", "Spins are opposed in all of the Mn–Mn pairs at 4.10 Å and in half at 5.29 Å. The spins form (110) layers 1.8 Å apart, two up and two down.", "This is the lowest state found from 15 collinear starts. The list's distances and energies, per Mn, are from rougher runs with fewer k-points, on the structure relaxed from parallel spins. With the two compared states relaxed and with the full k-points, this state lies 18.0 meV per Mn below parallel spins. The list leaves out further states, from −1.8 up."]}}